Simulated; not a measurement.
{"formula": "TbRuSi", "space_group": "Pnma", "property": "phonon-limited electrical resistivity", "method": {"name": "Harmonic phonons and their coupling to the electrons by linear response in r²SCAN, without spin–orbit coupling, and then the Boltzmann equation, whose result our own script scales to the converged plasma energy", "program": "our DFT code", "known_error": "In our tests it gave 0.35 to 1.6 times the measured resistivities of 37 compounds, and typically 0.85 times, but no crystal in those tests has 4f moments."}, "notes": ["The mesh of phonons stands for a supercell 11 Å wide. The electrons' smearing of 0.4 eV, with which the phonons were calculated, can hide a weak charge-density wave. For the sums over the Fermi surface, the phonons and their coupling were interpolated onto a much denser mesh.", "The resistivity that is given without an axis is the inverse of the conductivity's mean over directions, the mean free path is a mean too, and the plasma energy a root mean square.", "The mean free path isn't scaled to the converged plasma energy, and its convergence with the mesh for the Fermi surface wasn't checked. With an eighth of the points on the mesh for the Fermi surface, the resistivity comes out within 1%, and the wire's differs by under 1%. The full mesh's density of states is within 3% of the converged one. The phonons' own mesh wasn't refined. At q = (0.5, 0, 0), q = (0.5, 0, 0.5), q = (0.5, 0.5, 0) and q = (0.5, 0.5, 0.5) in the reciprocal axes of the cell that is given, where a distortion would double the primitive cell, the phonons are merely interpolated, so an instability there could be missed.", "The 4f moments of Tb, which would scatter the carriers too, are left out.", "In our tests on 20 superconductors, λ in r²SCAN was typically 1.5 times the value inferred from experiment.", "The remaining notes are on the crystal's structure and ground state.", "A real form can lie above another if it is made at high pressure or temperature. DFT can also misrank two forms, as r²SCAN puts rutile above anatase, and hcp Co above bcc.", "Tb is calculated as trivalent, with its 4f electrons held in the core, so their moment and levels are left out. Its PAW file is pslibrary's, regenerated with an added f projector that was set by agreement with VASP."], "caution": "Some of these results are doubtful; see the notes after them.", "structure": {"cell": {"a": 7.021, "b": 4.362, "c": 7}, "sites": [["Tb", "4c", 0.0181, 0.25, 0.1856], ["Ru", "4c", 0.3491, 0.25, 0.932], ["Si", "4c", 0.1929, 0.25, 0.6068]], "relaxed_in": "r²SCAN", "starting_structure": "a calculated one from the Materials Project"}, "values": {"resistivity_300K_microohm_cm": 76, "resistivity_by_axis_300K_microohm_cm": {"a": 150, "b": 55, "c": 67}, "resistivity_rise_300K_percent_per_K": 0.37, "resistivity_77K_microohm_cm": 12, "resistivity_of_8nm_wire_along_best_of_three_axes_300K_microohm_cm": 68, "current_weighted_mean_free_path_300K_nm": 2.7, "drude_lifetime_300K_fs": 7.7, "electronic_thermal_conductivity_by_wiedemann_franz_300K_W_per_m_K": 9.7, "plasma_energy_eV": 2.9, "plasma_energy_by_axis_eV": {"a": 2.0, "b": 3.4, "c": 3.0}, "root_mean_square_fermi_speed_1e6_m_per_s": 0.27, "states_of_both_spins_at_fermi_level_per_eV_per_atom": 0.8, "electron_phonon_coupling_lambda": 0.57, "transport_electron_phonon_coupling": 0.57, "phonon_energy_below_which_half_of_the_transport_coupling_lies_meV": 16, "phonon_energy_below_which_half_of_the_resistivity_at_77K_lies_meV": 13}, "ground_state": {"method": "r²SCAN", "program": "our DFT code", "energy_above_hull_meV_per_atom": 17, "magnetic_order_without_4f_moments": "none"}, "notes_on_the_results": {"notes": ["The density of states is averaged over much less than 0.1 eV, and a mean over that range differs from it.", "In μΩ cm, the resistivity is 1207 times the transport coupling, λ_tr, over the square of the plasma energy in eV, times 0.95 for how fully 300 K excites the phonons, and times 0.98 for the rest: the current favours the states that scatter least, and the bands change within kT of the Fermi level. The rise with temperature and the value at 77 K are by Ziman's formula, which at 77 K lay 10 to 80% above the full Boltzmann equation in our tests.", "The mean free path is so short that a real crystal's resistivity would begin to saturate, below the value given. The wire is a square one along b, the best of three directions at right angles, whose walls scatter every electron diffusely. Wires in other directions may differ: in our two tests on cubic metals, they gave up to 7% more in NiAl, and about twice as much in ReO₃.", "The remaining notes are on the crystal's structure and ground state.", "The crystal lies 17 meV per atom above another structure of this formula, one built by analogy with a form of GdRuSi, in space group P4/nmm."]}, "run_times": {"this_property": ["Our DFT code, r²SCAN single point, 2 runs (12 atoms): 12 s (48 k-points) and 39 s (400 k-points) on 4 vCPUs (Intel Xeon).", "Our DFT code, r²SCAN relaxation (12 atoms, 180 k-points, 3 steps): 9 s on 16 vCPUs (Intel Xeon).", "Our DFT code, r²SCAN DFPT electron–phonon coupling with its ground state, Boltzmann resistivity and Eliashberg equations (12 atoms, 216 k-points, 8-point q-mesh, 4,096-point fine k- and q-mesh): 40 min on 60 vCPUs (AMD EPYC).", "Together these used 40 vCPU-hours."]}}